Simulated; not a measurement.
{"formula": "Sr2RuN3", "space_group": "C2/c", "property": "orbital make-up of the electronic states", "method": {"name": "r²SCAN, with Löwdin's projections of the states", "program": "our DFT code", "known_error": "In our tests on 61 crystals, our DFT code and VASP agreed within 0.05 eV on a centre and 1 point on a share nine times in ten, but another choice of orbitals often changes a share by 10 to 60% of itself, and typically moves a centre by 0.1 eV, or by 0.3 for an early metal's d and 0.7 for a metal's p."}, "notes": ["Our DFT code projects the states on free atoms' orbitals, made orthogonal by Löwdin's method, and our own script averages over energy, so counts and shares are approximate.", "A shell's centre is the mean energy of the middle 80% of its filled states, over all its element's atoms, and its marks are the means around their 10% and 90% points. Its count includes its share of the bonds, so a formally empty shell has one too.", "What a shell has below the lowest energy that is counted, as in the 2s bands of N, O and F, is left out, so its count can be short.", "Energies are from the Fermi level, and states are counted down to −12 eV. A shell may have gaps between its marks, so its centre is a mean and needn't be a level. Weight in a distant band can pull a mark far out, and the centre too.", "Densities of states are of both spins, and are converged to about 5%, except beside narrow peaks and in dips. Those at the Fermi level are averaged over about 0.1 eV, so beside a steep edge they take in its tail.", "The rest of the states lies in shells that aren't named, such as most elements' outer s, or in no orbital, as between the atoms. Most metals' empty p shells aren't projected on, so their neighbours' counts and shares take in part of that weight.", "The empty d shell of Sr is projected on for the shares, and not for the counts.", "The d shell of Sr is wide enough to take in part of the neighbours' states, so its weight at the Fermi level can be too high."], "values": {"filled_shells": {"Ru 4d": {"electrons_per_atom": 6.1, "centre_eV": -4.73, "lower_mark_eV": -6.7, "upper_mark_eV": -0.6}, "N 2p": {"electrons_per_atom": 4.3, "centre_eV": -3.8, "lower_mark_eV": -6.3, "upper_mark_eV": -1.4}}, "states_at_the_fermi_level_per_eV_per_atom": 0.5, "mean_states_per_eV_per_atom_in_ranges_from_the_fermi_level": {"−1.5 to 0 eV": 0.33, "−0.3 to 0 eV": 0.49, "0 to 0.3 eV": 0.49, "0 to 1.5 eV": 0.43}, "shares_at_the_fermi_level_percent": {"N 2p": 41, "Ru 4d": 40, "Sr 4d": 14, "the rest": 5}, "states_at_the_fermi_level_per_eV_per_atom_of_its_element": {"Sr 4d": 0.21, "Ru 4d": 1.2, "N 2p": 0.4}}, "structure": {"cell": {"a": 5.525, "b": 11.149, "c": 12.483, "beta": 94.31}, "sites": [["Sr", "8f", 0.2207, 0.2018, 0.3571], ["Sr", "8f", 0.238, 0.1072, 0.9258], ["Ru", "8f", 0.2303, 0.4965, 0.8322], ["N", "4e", 0, 0.0022, 0.25], ["N", "4e", 0, 0.3972, 0.25], ["N", "8f", 0.1982, 0.3376, 0.8685], ["N", "8f", 0.2501, 0.0948, 0.5439]], "relaxed_in": "r²SCAN", "starting_structure": "a calculated one from the Materials Project"}, "ground_state": {"method": "r²SCAN", "program": "our DFT code", "energy_above_hull_meV_per_atom": 56, "magnetic_order": "none"}, "notes_on_the_results": {"notes": ["Within 1.5 eV of the Fermi level the density of states, per eV and atom and averaged over about 0.1 eV, is highest (0.69) at +0.45 eV. It stays above half of that from −0.72 to +0.83 eV. Unaveraged, it is under 0.002, as in a gap or a very light band, from about −1.93 to −1.48 eV."]}, "run_times": {"this_property": ["Our DFT code, r²SCAN single point with density of states, 2 runs (24 atoms, 147 k-points, 1,014-point k-mesh for the density of states): 72 to 75 s each on 16 vCPUs (AMD EPYC).", "Of these, the runs added for the analysis of the shells (methods run: r²SCAN) used 20 vCPU-minutes.", "Of these, the runs added for the analysis of the Fermi level (methods run: r²SCAN) used 19 vCPU-minutes.", "A calculation may also rest on runs that weren't added for it."]}}